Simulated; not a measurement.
{"formula": "Ag2O3", "space_group": "Fdd2", "property": "surface energy and band edges", "of": {"face": "(0 1 0)", "terminations": ["Ag, with O at 0.60 Å beneath it as cut", "O, with O at 1.10 Å beneath it as cut"]}, "method": {"name": "r²SCAN on a slab", "program": "dft"}, "notes": ["The slab's two sides differ, so its energy and stress are their means, and any pair of numbers is in the order of the terminations.", "The slab is bare and stoichiometric. A learned potential (PET-OMat) chose its cut.", "The remaining notes are on the crystal's structure and ground state.", "In our tests on oxides and fluorides of Cu or Ag that is beyond divalent, the gap in r²SCAN was typically 45 to 65% narrower than HSE06's, which may itself be too wide."], "caution": "Some of these results are doubtful; see the notes after them.", "values": {"mean_surface_energy_J_per_m2": null, "ionisation_energy_eV": null, "electron_affinity_eV": null}, "structure": {"cell": {"a": 10.497, "b": 12.904, "c": 3.694}, "sites": [["Ag", "16b", 0.1175, 0.2035, 0], ["O", "8a", 0, 0, 0.0864], ["O", "16b", 0.0173, 0.3323, 0.1198]], "relaxed_in": "r²SCAN", "starting_structure": "a measured one from the Crystallography Open Database", "slab": {"atoms": 30, "thickness_A": 19.4, "surface_cell": {"a": 3.69, "b": 5.56, "gamma": 109.4}}}, "ground_state": {"method": "r²SCAN", "program": "dft", "energy_above_hull_meV_per_atom": 86, "magnetic_order": "none"}, "notes_on_the_results": {"notes": ["As cut, the slab has an electric field inside, from a polar cut or from charge that passes between its sides, and it wasn't relaxed. Another termination of this face needn't have one. Such a field tilts a slab's levels, and makes its energy depend on its thickness. So its figures are unreliable, and none is given as a value.", "The cut breaks 15.5 Ag–O (2.02 to 2.05 Å) bonds per nm², besides 5.2 Ag–O (2.73 Å) contacts, for the two new faces together."], "on_the_method": {"known_error": "None applies, since it gives no value."}}, "run_times": {"this_property": ["The learned potential PET-OMat, first guess at the structure, which DFT may not use (10 atoms): 11 s on 4 vCPUs (AMD EPYC).", "The learned potential PET-OMat, screening and relaxations of candidate slabs, 3 runs (at most 128 atoms): from 76 s (1 face) to 6.5 min (13 faces) on 16 vCPUs (AMD EPYC), summing to 10 min.", "r²SCAN single point, 19 runs: from 19 s (20 atoms, 140 k-points) to 32 min (80 atoms, 72 k-points, cell with vacuum) on 16 vCPUs, summing to 2.3 h.", "r²SCAN single point, 5 runs: from 41 s (10 atoms, 288 k-points) to 2.4 min (20 atoms, 48 k-points, cell with vacuum) on 4 vCPUs, summing to 6.7 min.", "r²SCAN single point (120 atoms, 45 k-points, cell with vacuum): 14 min on 32 vCPUs (AMD EPYC).", "r²SCAN relaxation in a fixed cell, 7 runs (cell with vacuum): from 62 s (20 atoms, 24 k-points, 5 steps) to 54 min (80 atoms, 30 k-points, 10 steps) on 16 vCPUs, summing to 98 min.", "r²SCAN single point with band energies, 3 runs (cell with vacuum): from 98 s (30 atoms, 48 k-points, bands at 46 k-points) to 34 min (80 atoms, 72 k-points, bands at 20 k-points) on 16 vCPUs (AMD EPYC), summing to 40 min.", "r²SCAN single point with band energies (10 atoms, 192 k-points, bands at 1 k-point): 17 s on 4 vCPUs (AMD EPYC).", "HSE06 single point with band energies (10 atoms, 192 k-points, bands at 5 k-points): 2.1 min on 16 vCPUs (AMD EPYC).", "HSE06 single point, 3 runs (cell with vacuum): from 1.8 min (20 atoms, 15 k-points) to 51 min (60 atoms, 9 k-points) on 16 vCPUs (AMD EPYC), summing to 59 min.", "Together these used 100 vCPU-hours.", "These runs were for 6 cuts of its faces together."]}}